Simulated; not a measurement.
{"formula": "C12H12Cu3N8", "space_group": "P-1", "property": "band gap and magnetic moments under pressure", "method": {"name": "r²SCAN+rVV10, from cells of slightly less and more volume with the shape and atoms relaxed, at 0 K", "program": "dft", "known_error": "In our tests of r²SCAN on nine mostly stiff crystals without moments, the gap's dE/d ln V was on average 1.0 eV from the measured one and its dE/dP 7 meV per GPa, though a soft crystal's error per GPa can be many times that, and those tests say nothing of a magnet's slopes."}, "notes": ["Its molecules, chains or layers are only weakly bound to one another, so the modulus, and any slope per GPa, is rough.", "The remaining notes are on the crystal's structure and ground state.", "Without a U, the gap in r²SCAN+rVV10 of a compound with moments on an open d shell can be several times too narrow.", "r²SCAN+rVV10 can choose the wrong magnetic order, or give one to a crystal that really has none."], "caution": "The crystal's structure or ground state is in some doubt; see the notes after the results.", "structure": {"cell": {"a": 5.426, "b": 6.462, "c": 10.017, "alpha": 105.51, "beta": 89.34, "gamma": 90.46}, "sites": [["Cu", "1a", 0, 0, 0], ["Cu", "1c", 0, 0.5, 0], ["Cu", "1f", 0.5, 0, 0.5], ["C", "2i", 0.0467, 0.4205, 0.7025], ["C", "2i", 0.0708, 0.6952, 0.4141], ["C", "2i", 0.2195, 0.9525, 0.7384], ["C", "2i", 0.2817, 0.7248, 0.236], ["C", "2i", 0.453, 0.8039, 0.8592], ["C", "2i", 0.435, 0.213, 0.2668], ["N", "2i", 0.0888, 0.5979, 0.1839], ["N", "2i", 0.2336, 0.9105, 0.8622], ["N", "2i", 0.2782, 0.7884, 0.3748], ["N", "2i", 0.4155, 0.8819, 0.6574], ["H", "2i", 0.0234, 0.7146, 0.5213], ["H", "2i", 0.0668, 0.0339, 0.7078], ["H", "2i", 0.217, 0.5101, 0.7127], ["H", "2i", 0.2623, 0.287, 0.3065], ["H", "2i", 0.4238, 0.7703, 0.173], ["H", "2i", 0.4856, 0.253, 0.0551]], "relaxed_in": "r²SCAN+rVV10", "starting_structure": "a measured one from the Crystallography Open Database"}, "values": {"gap_slope_with_pressure_meV_per_GPa": -64.6, "gap_slope_with_log_volume_eV": 1.0, "least_direct_gap_slope_with_log_volume_eV": 1.15, "log_moment_slope_with_log_volume": null, "hydrostatic_bulk_modulus_GPa": 15.5}, "ground_state": {"method": "r²SCAN+rVV10", "program": "dft", "energy_above_hull_meV_per_atom": 207, "band_gap_eV": 1.19, "magnetic_order": "ferromagnetic", "kind_of_order_is_decided_in_this_method": false}, "notes_on_the_results": {"notes": ["With 2% less and more volume (steps of 0.02 in ln V), and the shape and atoms relaxed, in the same magnetic order, the pressure changes by +0.34 and −0.28 GPa, which is a bulk modulus of 15.5 GPa. Each 1% of volume changes a by 0.45%, b by 0.56% and c by 0.05%, and the angles too.", "The r²SCAN+rVV10 gap changes by −21 meV when squeezed and by +19 meV when stretched, so dE/d ln V is 1.00 eV and dE/dP is −64.6 meV per GPa.", "The least direct gap changes by −24 meV when squeezed and by +22 meV when stretched, so its dE/d ln V is 1.15 eV and its dE/dP is −74.0 meV per GPa.", "The moments are too weak for a slope, at 0.034 μB per atom. From the squeezed cell to the stretched one, the integral of the spin density's size is 0.034, 0.034 and 0.034 μB per atom.", "The remaining notes are on the crystal's structure and ground state.", "Its volume ends 6% smaller than in the measured structure from which it began. The calculation leaves out thermal and zero-point expansion.", "The magnetic order is undecided, since the lowest states are too close to rank with confidence."]}, "run_times": {"this_property": ["r²SCAN+rVV10 relaxation in a fixed cell, 11 runs (35 atoms, 120 k-points, spin-polarised): from 30 s (1 step) to 97 s (6 steps) on 16 vCPUs (AMD EPYC), summing to 12 min.", "r²SCAN+rVV10 single point with band energies, 3 runs (35 atoms, 120 k-points, bands at 38 k-points, spin-polarised): 29 to 37 s each on 16 vCPUs (AMD EPYC), summing to 98 s.", "Together these used 3.7 vCPU-hours."]}}